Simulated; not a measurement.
{"formula": "BaNiFeF7", "space_group": "Cc", "property": "piezoelectric response", "method": {"name": "r²SCAN+U (U = 2.4 eV on Ni and 2.5 eV on Fe), from the Berry phases and stresses of strained cells, the Born charges and the vibrations at Γ, at 0 K, with those charges from Berry phases, and with the electronic permittivity in HSE06, in its magnetic order", "program": "dft", "known_error": "In our tests of r²SCAN on three crystals like wurtzite, d₃₃ was 2 to 20% from the measured one, and a soft crystal's coefficients, or those whose electrons' and atoms' parts largely cancel, can be much further off; none of those tests was on a magnet."}, "notes": ["Perturbation theory here doesn't take r²SCAN with spin, so the electronic permittivity, on which k² and g rest in part, is HSE06's. In our tests HSE06's electronic permittivity was 5% below the measured one in MnO, and 7 to 25% below PBEsol+U's in four oxides.", "The coefficients are the independent ones of one domain, in Voigt's notation, with x along a and y in the plane of a and b. e is for a held strain, and d for a free crystal. Both change sign in the inverted crystal.", "The remaining notes are on the crystal's structure and ground state.", "In our tests on five chlorides and bromides, the gap in r²SCAN with a U was up to 1.5 eV too narrow. We have tested no fluoride, whose gap may be several eV too narrow.", "r²SCAN+U can choose the wrong magnetic order, or give one to a crystal that really has none."], "structure": {"cell": {"a": 10.822, "b": 9.839, "c": 5.569, "beta": 117.77}, "sites": [["Ba", "4a", 0, 0.1808, 0], ["Ni", "4a", 0.1925, 0.3968, 0.6271], ["Fe", "4a", 0.3164, 0.1139, 0.8651], ["F", "4a", 0.0018, 0.3085, 0.507], ["F", "4a", 0.1271, 0.4415, 0.2412], ["F", "4a", 0.139, 0.0415, 0.7683], ["F", "4a", 0.2581, 0.2796, 0.9809], ["F", "4a", 0.2576, 0.2119, 0.5267], ["F", "4a", 0.3745, 0.0461, 0.2374], ["F", "4a", 0.3807, 0.4586, 0.7348]], "relaxed_in": "r²SCAN+U (U = 2.4 eV on Ni and 2.5 eV on Fe)", "starting_structure": "a calculated one from the Open Quantum Materials Database"}, "values": {"largest_longitudinal_e_C_per_m2": 0.18, "largest_longitudinal_d_pC_per_N": 2.3, "largest_shear_d_pC_per_N": 4.0, "size_of_hydrostatic_d_pC_per_N": 2.0, "largest_longitudinal_g_mV_m_per_N": 26.3, "largest_thickness_coupling_k2_percent": 0.4, "largest_shear_thickness_coupling_k2_percent": 0.6, "largest_clamped_film_e31f_C_per_m2": 0.2, "largest_harvesting_figure_GPa": 0.5, "e_C_per_m2": {"e11": -0.08, "e12": -0.15, "e13": -0.07, "e15": 0.06, "e24": -0.06, "e26": -0.04, "e31": 0.12, "e32": -0.15, "e33": -0.17, "e35": -0.01}, "d_pC_per_N": {"d11": -0.3, "d12": -1.5, "d13": 0.2, "d15": 1.9, "d24": -1.4, "d26": -1.2, "d31": 2.0, "d32": -1.0, "d33": -2.3, "d35": -0.3}, "elastic_constants_GPa": {"C11": 129, "C12": 39.4, "C13": 42.5, "C22": 105, "C23": 54.3, "C33": 87.9, "C44": 44.4, "C55": 31.6, "C66": 27.2, "C15": 2.1, "C25": -0.2, "C35": 3.7, "C46": 2.6}}, "ground_state": {"method": "r²SCAN+U", "program": "dft", "energy_above_hull_meV_per_atom": 12, "magnetic_order": "antiferromagnetic"}, "notes_on_the_results": {"notes": ["The longitudinal e is largest in size along (x, y, z) = (0.13, 0.46, 0.88), at −0.18 C/m². Of that, +0.01 comes from the electrons with the atoms held, and −0.19 from the atoms' shifts, to which the vibration at 83 cm⁻¹ (54% Ba and 31% F, by kinetic energy) gives −0.14.", "A plate's most nearly longitudinal thickness vibration has a coupling k² of up to 0.4%, with the plate's normal along (x, y, z) = (0.04, 0.00, 1.00). Along it, the static permittivity with the cell held is 9.9, and the stiffness against stretching is 89 GPa. A shear thickness vibration's k² is up to 0.6%, with the normal along (x, y, z) = (−0.49, 0.00, 0.87). Its motion is along (x, y, z) = (0.80, 0.00, 0.59), with an e of 0.13 C/m² in size and a stiffness at zero field of 32.5 GPa. The static permittivity along that normal is 9.7.", "In a film that its substrate holds in the plane, the transverse coefficient e₃₁,f, which is the charge on its faces for a stretch in the plane, is up to 0.20 C/m² in size, with the film's normal along (x, y, z) = (−0.02, 0.00, 1.00). With that normal, e₃₁,f is +0.20 C/m² for a stretch along (x, y, z) = (1.00, 0.00, 0.02), against −0.04 for one across that. Of the +0.20, −0.04 comes from the electrons with the atoms held, and +0.24 from the atoms' shifts, to which the vibration at 83 cm⁻¹ (54% Ba and 31% F, by kinetic energy) gives +0.17. The harvesting figure e₃₁,f²/ε is up to 0.50 GPa, with the normal along (x, y, z) = (0.90, 0.00, 0.43), where the film's relative permittivity is 8.8.", "In size, the largest longitudinal d is 2.3 pC/N, along (x, y, z) = (0.00, 0.00, 1.00). The largest voltage coefficient g of a plate with electrodes on its faces, which is d over the free crystal's permittivity, both along its normal, is 26.3 mV m/N, along (x, y, z) = (0.00, 0.00, 1.00). The largest shear coefficient of any cut is 4.0 pC/N in size, with the field along (x, y, z) = (−0.54, 0.00, 0.84), and the shear in a plane that contains the field. The hydrostatic coefficient, which is the polarisation that an equal pressure on all sides gives, is 2.0 pC/N in size.", "For comparison, the crystal was relaxed again and calculated wholly in PBEsol, with a U of 3.5 eV on Fe and 6.2 eV on Ni. Its volume there is 0.5% smaller. Its gap on the k-mesh is then 2.68 eV. That gives a largest longitudinal e of 0.24 C/m² and d of 3.6 pC/N. That relaxation, and any run in PBEsol with phonons or Berry phases, count in this record's times, but not in its values."]}, "run_times": {"this_property": ["r²SCAN+U finite-difference Γ-point phonons with their ground state (40 atoms, 45 k-points, spin-polarised): 94 min on 16 vCPUs (Intel Xeon).", "r²SCAN+U single point with Berry-phase polarisation, 70 runs (40 atoms, spin-polarised): from 20 s (45 k-points) to 3.9 min (54 k-points) on 16 vCPUs, summing to 2.2 h.", "HSE06 single point (40 atoms, 8 k-points, spin-polarised): 96 s on 16 vCPUs (Intel Xeon).", "HSE06 DFPT permittivity and Born charges with their ground state (40 atoms, 8 k-points, further k-points of its own for the field's response, spin-polarised): 19 min on 32 vCPUs (Intel Xeon).", "PBEsol+U single point, 2 runs (40 atoms, spin-polarised): 30 s (20 k-points) and 90 s (84 k-points) on 16 vCPUs (Intel Xeon).", "PBEsol+U relaxation (40 atoms, 20 k-points, spin-polarised, 6 steps): 62 s on 16 vCPUs (Intel Xeon).", "PBEsol+U single point with band energies, 3 runs (40 atoms, 84 k-points, spin-polarised): from 86 s (bands at 17 k-points) to 4.5 min (bands at 76 k-points) on 16 vCPUs (Intel Xeon), summing to 7.9 min.", "PBEsol+U DFPT Γ-point phonons, permittivity and Born charges with their ground state (40 atoms, 45 k-points, further k-points of its own for the field's response, spin-polarised): 61 min on 16 vCPUs (Intel Xeon).", "PBEsol+U single point with Berry-phase polarisation, 9 runs (40 atoms, 45 k-points, spin-polarised): 21 to 80 s each on 16 vCPUs, summing to 6.9 min.", "Together these used 92 vCPU-hours."]}}